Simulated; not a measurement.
{"formula": "Ga2O3", "space_group": "P6_3/mmc", "property": "elastic stiffness", "method": {"name": "r²SCAN, from the stresses under strains of about 1% with the atoms relaxed, at 0 K", "program": "dft", "known_error": "In our tests of r²SCAN on semiconductors and insulators without moments, the bulk modulus was typically 6% from the measured one (167 crystals), and the shear modulus 4%, mostly too high (57)."}, "notes": ["The constants are the independent ones, in Voigt's notation, with x along a and y in the plane of a and b.", "The first three moduli are a polycrystal's, as Hill's means of Reuss's and Voigt's bounds, and they give the sound speeds and the Debye temperature. The hydrostatic bulk modulus is a single crystal's, in the limit of zero pressure. The minimum conductivity is Cahill's estimate of what vibrations alone would carry in the same solid fully disordered, at high temperature, and isn't the crystal's.", "An elastically stable crystal can still have unstable vibrations.", "The remaining notes are on the crystal's structure and ground state.", "The gap in r²SCAN is typically 20 to 30% too narrow, by our tests."], "caution": "The crystal's structure or ground state is in some doubt; see the notes after the results.", "values": {"bulk_modulus_GPa": 216, "shear_modulus_GPa": 85.2, "young_modulus_GPa": 226, "poisson_ratio": 0.33, "elastically_stable": true, "elastic_constants_GPa": {"C11": 342, "C12": 232, "C13": 115, "C33": 351, "C44": 104}, "density_g_per_cm3": 6.11, "hydrostatic_bulk_modulus_GPa": 214, "bulk_modulus_bounds_GPa": [214, 217], "shear_modulus_bounds_GPa": [79.5, 90.9], "universal_anisotropy_index": 0.73, "bulk_over_shear_modulus": 2.53, "young_moduli_along_x_y_z_GPa": [181, 181, 305], "linear_compressibilities_along_x_y_z_per_TPa": [1.35, 1.35, 1.97], "longitudinal_sound_speed_km_per_s": 7.34, "transverse_sound_speed_km_per_s": 3.73, "mean_sound_speed_km_per_s": 4.18, "debye_temperature_K": 575, "minimum_lattice_thermal_conductivity_W_per_m_K": 1.8}, "measured": ["Measured on Ga2O3 (C2/m): Debye temperature 738 K.", "Measured on Ga2O3 (C2/m): Debye temperature 562 K (single crystal, from elastic constants measured by resonant ultrasound spectroscopy).", "Measured on Ga2O3 (β, C2/m): Poisson's ratio 0.295 (298 K, Voigt average of measured single-crystal stiffnesses).", "Measured on Ga2O3 (β, C2/m): Poisson's ratio 0.295 (Voigt average from measured single-crystal stiffnesses).", "Measured on Ga2O3 (C2/m): Young's modulus 209.3 GPa (single crystal, resonant ultrasound spectroscopy).", "Measured on Ga2O3 (β, C2/m): Young's modulus 261 GPa (single crystal, thin suspended crystal, nanomechanical resonator).", "Measured on Ga2O3 (β, C2/m): Young's modulus 261 GPa (single crystal, nanomechanical resonators).", "Measured on Ga2O3 (β, C2/m): bulk modulus 202 GPa.", "Measured on Ga2O3 (α (corundum), R-3c): density 6.4762 g/cm³ (297 K, X-ray density).", "Measured on Ga2O3 (corundum, R-3c): density 6.44 g/cm³ (calculated from unit cell).", "Measured on Ga2O3 (alpha, R-3c): density 6.44 g/cm³.", "Measured on Ga2O3 (β, C2/m): shear modulus 88 GPa (298 K, Voigt average of measured single-crystal stiffnesses).", "Measured on Ga2O3 (C2/m): shear modulus 79.9 GPa (single crystal, resonant ultrasound spectroscopy)."], "structure": {"cell": {"a": 3.144, "c": 11.899}, "sites": [["Ga", "2a", 0, 0, 0], ["Ga", "2c", "1/3", "2/3", 0.25], ["O", "2b", 0, 0, 0.25], ["O", "4f", "1/3", "2/3", 0.0808]], "relaxed_in": "r²SCAN", "starting_structure": "a calculated one from the Alexandria database"}, "ground_state": {"method": "r²SCAN", "program": "dft", "energy_above_hull_meV_per_atom": 82, "magnetic_order": "none"}, "notes_on_the_results": {"notes": ["The remaining notes are on the crystal's structure and ground state.", "The crystal lies 82 meV per atom above another structure of this formula, a measured one (COD 2004987) in space group C2/m."]}, "run_times": {"this_property": ["r²SCAN relaxation in a fixed cell for the elastic constants, 3 runs (10 atoms, 243 k-points): from 6 s (1 step) to 9 s (3 steps) on 4 vCPUs (AMD EPYC), summing to 23 s.", "r²SCAN relaxation in a fixed cell for the elastic constants, 2 runs (10 atoms, 243 k-points, 5 steps): 9 to 11 s each on 16 vCPUs (AMD EPYC).", "Together these used 6.9 vCPU-minutes."]}}